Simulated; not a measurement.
{"formula": "Mg5RhAg", "space_group": "P4/mmm", "property": "optical response and colour of a metal", "method": {"name": "r²SCAN", "program": "dft", "known_error": "In our tests on 21 metals, its reflectance near 633 nm missed the measured one by 4 percentage points in the median, but by 19 to 28 in copper, TiN and AuAl₂, and in an earlier test by 38 in VN."}, "notes": ["The spectrum is that of independent particles, without local fields or spin–orbit coupling. The free electrons' damping isn't calculated, but taken as 0.1 eV. The transitions between bands are smeared by 0.1 eV, and their lifetimes, which would smooth peaks and dips, are left out.", "A reflectance is a flat surface's at normal incidence, and the colour is that of its mirror reflection in daylight. They and ε are means over polarisations. The film is free-standing and has that mean ε, and the sunlight is AM1.5G. The sphere is far smaller than the wavelength, and a value for a range is a mean over photon energy. The dip is the lowest clear local minimum from 390 to 750 nm, and its place is only rough.", "The lowest plasmon is taken as the first energy at which ε₁ rises through zero with an ε₂ under 2, or under 5 if that zero is sharp. The strongest peak of energy loss can lie far higher. Over 8 eV ε₁ often grazes zero, so the plasmon can be many eV wide, and another zero could have counted. Its energy hasn't been tested against measurement."], "structure": {"cell": {"a": 4.593, "c": 6.512}, "sites": [["Mg", "1a", 0, 0, 0], ["Mg", "4i", 0, 0.5, 0.2841], ["Rh", "1b", 0, 0, 0.5], ["Ag", "1c", 0.5, 0.5, 0]], "relaxed_in": "r²SCAN", "starting_structure": "a calculated one from the Alexandria database"}, "values": {"unscreened_plasma_energy_of_free_electrons_eV": 6.18, "least_unscreened_plasma_energy_over_polarisations_eV": 5.77, "polarisation_of_plasmon_and_onset": "none, as they are those of the mean ε", "lowest_plasmon_eV": 10.82, "interband_onset_eV": null, "reflectance_percent": {"450 nm": 65, "550 nm": 63, "633 nm": 72, "650 nm": 73}, "permittivity_at_633_nm": {"ε1": -12, "ε2": 11}, "dip_in_reflectance": {"wavelength_nm": 510, "reflectance_percent": 58}, "interband_ε2": {"0.5 eV": 69, "0.75 eV": 55, "1 eV": 34, "1.25 eV": 23, "1.5 eV": 16, "2 eV": 10, "3 eV": 8.0, "5 eV": 2.2}, "plasmonic_quality_−ε1/ε2_at_633_nm": 1.1, "colour_CIELAB": {"L*": 84, "a*": 7, "b*": 1, "C*": 7}, "sunlight_absorbed_by_an_opaque_piece_percent": 25, "daylight_through_a_10_nm_film_percent": 35, "width_of_hyperbolic_range_eV": 0.0, "absorption_of_a_small_sphere_in_water_um2_per_um3": {"400 to 700 nm": 20, "700 to 1350 nm": 3.1}, "mean_interband_ε2_from_800_to_2500_nm": 38}, "ground_state": {"method": "r²SCAN", "program": "dft", "energy_above_hull_meV_per_atom": 64, "magnetic_order": "none"}, "notes_on_the_results": {"notes": ["The free electrons' plasma energy is 6.18 eV (6.4 across c and 5.8 along c). With the transitions between bands, the lowest plasmon lies at 10.82 eV, where the mean ε₁ rises through zero and ε₂, with the free electrons' part, is 0.88.", "Up to 8 eV, the mean ε₂ of the transitions between bands has local peaks of 12 at 2.6 eV and 3.0 at 5.6 eV. It is already over 1 at 0.3 eV, the lowest energy that is looked at, so no onset is given. A clear window, in which it stays under 1 just above the plasmon, is looked for only where the plasmon lies under 5 eV.", "At 633 nm, depending on the polarisation, it reflects 73% across c and 69% along c, a contrast of 3 points by the unrounded values.", "Between 0.5 and 5 eV, a small sphere of it in water absorbs with its most prominent peak at 4.68 eV, where its cross-section for each volume is 213 μm² per μm³ and ε is −3.2 + 2.2i for the polarisation that absorbs most. The sphere's plasmon needs ε₁ near −3.5 and a small ε₂."]}, "run_times": {"this_property": ["r²SCAN single point with independent-particle optics (7 atoms, 490 k-points, 245-point k-mesh for the optics, 91 bands, k·p interpolation between the k-points): 42 s on 4 vCPUs (AMD EPYC)."]}}